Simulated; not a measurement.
{"formula": "Zr3IrPt2Al3", "space_group": "P-62m", "property": "relaxed structure and formation energy", "method": {"name": "r²SCAN", "program": "dft", "known_error": "On alloys and other crystals with few anions or none in our tests, it missed measured formation enthalpies by 0.05 eV per atom and volumes by 1.5% on average. Its competing phases and elements may have used any of our builds. Put on one zero, their energies agreed within 0.13 meV per atom in nine of ten, but about one magnetic run in fifty ended in another state."}, "notes": ["A learned potential took the relaxation's first steps, and DFT finished it. No distortion of lower symmetry was looked for, except any that an order of spins or orbitals brings, so the crystal may be unstable against one.", "The values with spin–orbit coupling rest on a further run, with no atom moved. All the others leave it out.", "The hull is built from a list of measured and predicted phases of these elements, in the same method. Most of those were relaxed by a learned potential and then loosely by DFT, which in a few left the potential's cell as it was.", "In our tests the cohesive energies of 22 transition metals missed by 0.4 eV per atom on average, and a compound carries its elements' errors in proportion.", "The states at the Fermi level are averaged over about 0.1 eV.", "The formation energy is relative to ω-Zr (lower in r²SCAN than its usual form), fcc Ir, fcc Pt and fcc Al.", "Our list of phases has no other structure of this formula, so none was compared."], "structure": {"cell": {"a": 6.664, "c": 4.127}, "sites": [["Zr", "3f", 0.4114, 0, 0], ["Ir", "1a", 0, 0, 0], ["Pt", "2d", "1/3", "2/3", 0.5], ["Al", "3g", 0.7576, 0, 0.5]], "relaxed_in": "r²SCAN", "before_relaxation": {"source": "a calculated one from the Open Quantum Materials Database", "space_group": "P-62m", "cell": {"a": 7.087, "c": 3.712}, "sites": [["Zr", "3f", 0.4005, 0, 0], ["Ir", "1a", 0, 0, 0], ["Pt", "2d", "1/3", "2/3", 0.5], ["Al", "3g", 0.7475, 0, 0.5]]}}, "values": {"formation_energy_eV_per_atom": -1.11, "energy_above_hull_meV_per_atom": 0, "cohesive_energy_eV_per_atom": 6.26, "band_gap_eV": 0.0, "states_at_fermi_level_per_eV_per_atom": 0.59, "unenhanced_sommerfeld_coefficient_mJ_per_K2_per_mol_of_atoms": 1.38, "density_g_per_cm3": 9.8, "volume_Å3_per_atom": 17.63, "magnetic_order": "none", "formation_energy_with_spin_orbit_eV_per_atom": -1.114, "band_gap_with_spin_orbit_eV": 0.0, "states_at_fermi_level_with_spin_orbit_per_eV_per_atom": 0.52, "dimensions_of_bonding": 3, "is_polar": false, "nearest_neighbours_Å": {"Pt–Al": 2.58, "Ir–Al": 2.62, "Zr–Ir": 2.74}, "neighbours": {"Zr": "1 Ir at 2.74 Å, 4 Pt at 2.88 Å, 6 Al (2 at 3.10 and 4 at 3.15 Å) and 4 Zr at 3.49 Å", "Ir": "6 Al at 2.62 Å and 3 Zr at 2.74 Å", "Pt": "3 Al at 2.58 Å and 6 Zr at 2.88 Å", "Al": "2 Pt at 2.58 Å, 2 Ir at 2.62 Å, 2 Al at 2.80 Å and 6 Zr (2 at 3.10 and 4 at 3.15 Å)"}, "shortest_distances_of_other_pairs_Å": {"Pt–Pt": 3.85}, "lowest_mixture_of_other_formulas": [{"formula": "ZrPtAl", "space_group": "P-62c", "share_of_atoms": 0.667, "formation_energy_eV_per_atom": -1.139, "structure_is_from": "the Materials Project"}, {"formula": "ZrIrAl", "space_group": "Pnma", "share_of_atoms": 0.333, "formation_energy_eV_per_atom": -1.024, "structure_is_from": "Alexandria"}], "energy_above_that_mixture_meV_per_atom": -9}, "notes_on_the_results": {"notes": ["No lower state came from starting with parallel or opposed spins."]}, "run_times": {"relaxation_and_ground_state": ["The learned potential PET-MAD, first guess at the structure, which DFT may not use (9 atoms): 10 s on 4 vCPUs (AMD EPYC).", "r²SCAN single point, 11 runs: from 9 s (9 atoms, 243 k-points, light settings) to 35 s (18 atoms, 135 k-points, spin-polarised, light settings) on 4 vCPUs (AMD EPYC), summing to 3.3 min.", "r²SCAN single point, 3 runs (18 atoms, spin-polarised, light settings): from 18 s (162 k-points) to 22 s (180 k-points) on 16 vCPUs (AMD EPYC), summing to 60 s.", "r²SCAN relaxation, 2 runs (9 atoms): 17 s (324 k-points, 3 steps) and 34 s (360 k-points, 6 steps) on 4 vCPUs (AMD EPYC).", "r²SCAN single point with band energies (9 atoms, 360 k-points, bands at 134 k-points): 9 s on 16 vCPUs (AMD EPYC).", "r²SCAN single point with density of states (9 atoms, 175 k-points, 1,400-point k-mesh for the density of states): 17 s on 4 vCPUs (AMD EPYC).", "r²SCAN+SOC single point with density of states (9 atoms, 175 k-points, 1,400-point k-mesh for the density of states): 19 s on 16 vCPUs (AMD EPYC).", "Together these used 42 vCPU-minutes."]}}